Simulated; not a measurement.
{"formula": "HfRhIrIn", "space_group": "I-4m2", "property": "optical response and colour of a metal", "method": {"name": "r²SCAN", "program": "dft", "known_error": "In our tests on 21 metals, its reflectance near 633 nm missed the measured one by 4 percentage points in the median, but by 19 to 28 in copper, TiN and AuAl₂, and in an earlier test by 38 in VN."}, "notes": ["The spectrum is that of independent particles, without local fields or spin–orbit coupling. The free electrons' damping isn't calculated, but taken as 0.1 eV. The transitions between bands are smeared by 0.1 eV, and their lifetimes, which would smooth peaks and dips, are left out.", "A reflectance is a flat surface's at normal incidence, and the colour is that of its mirror reflection in daylight. They and ε are means over polarisations. The film is free-standing and has that mean ε, and the sunlight is AM1.5G. The sphere is far smaller than the wavelength, and a value for a range is a mean over photon energy.", "The lowest plasmon is taken as the first energy at which ε₁ rises through zero with an ε₂ under 2, or under 5 if that zero is sharp. The strongest peak of energy loss can lie far higher. Over 8 eV ε₁ often grazes zero, so the plasmon can be many eV wide, and another zero could have counted. Its energy hasn't been tested against measurement."], "caution": "Some of these results are doubtful; see the notes after them.", "structure": {"cell": {"a": 4.34, "c": 7.114}, "sites": [["Hf", "2a", 0, 0, 0], ["Rh", "2c", 0, 0.5, 0.25], ["Ir", "2d", 0, 0.5, 0.75], ["In", "2b", 0, 0, 0.5]], "relaxed_in": "r²SCAN", "starting_structure": "a calculated one from the Open Quantum Materials Database"}, "values": {"unscreened_plasma_energy_of_free_electrons_eV": 4.96, "least_unscreened_plasma_energy_over_polarisations_eV": 1.97, "polarisation_of_plasmon_and_onset": "along c", "lowest_plasmon_eV": 14.67, "interband_onset_eV": null, "reflectance_percent": {"450 nm": 45, "550 nm": 47, "633 nm": 53, "650 nm": 55}, "permittivity_at_633_nm": {"ε1": 9.0, "ε2": 20}, "interband_ε2": {"0.5 eV": 19, "0.75 eV": 14, "1 eV": 15, "1.25 eV": 14, "1.5 eV": 15, "2 eV": 20, "3 eV": 16, "5 eV": 13}, "colour_CIELAB": {"L*": 75, "a*": 3, "b*": 3, "C*": 4}, "sunlight_absorbed_by_an_opaque_piece_percent": 44, "daylight_through_a_10_nm_film_percent": 23, "width_of_hyperbolic_range_eV": 0.76, "absorption_of_a_small_sphere_in_water_um2_per_um3": {"400 to 700 nm": 14, "700 to 1350 nm": 3.5}, "mean_interband_ε2_from_800_to_2500_nm": 15}, "ground_state": {"method": "r²SCAN", "program": "dft", "energy_above_hull_meV_per_atom": 0, "magnetic_order": "none"}, "notes_on_the_results": {"notes": ["The free electrons' plasma energy is 4.96 eV (2.0 across c and 8.1 along c). The plasmon is given for light polarised along c, where the crystal conducts best. That polarisation's ε₁ first rises through zero at 2.16 eV, but with an ε₂ of 6.1 that is too damped to count as a plasmon. The lowest zero that is sharp, or has little loss, is the plasmon at 14.67 eV.", "Up to 8 eV, the mean ε₂ of the transitions between bands has local peaks of 20 at 2.1 eV and 15 at 4.8 eV. For light polarised along c, the ε₂ of the transitions between bands is already over 1 at 0.3 eV, the lowest energy that is looked at, so no onset is given. A clear window, in which it stays under 1 just above the plasmon, is looked for only where the plasmon lies under 5 eV.", "At 633 nm, by axis, ε is 15 + 27i across c and −3.9 + 6.0i along c.", "Between 0.5 and 5 eV, a small sphere of it in water absorbs with its most prominent peak at 2.02 eV, where its cross-section for each volume is 16 μm² per μm³ and ε is −2.7 + 6.0i for the polarisation that absorbs most. By 5 eV that cross-section has risen further, to 37. The sphere's plasmon needs ε₁ near −3.5 and a small ε₂.", "From 0.84 eV to 1.60 eV the crystal is hyperbolic: ε₁ is negative for one polarisation and positive for another, and in both larger in size than ε₂. The loss matters least at 1.32 eV, where ε is 21 + 18i across c and −26 + 9.9i along c. Its lower end is set by the positive ε₁, and just beyond it ε is 19 + 19i across c. Its upper end is set by the positive ε₁, and just beyond it ε is 21 + 21i across c.", "Its free electrons move almost only along one direction. Such a metal often opens a gap by a Peierls distortion, which needs a larger cell or less symmetry than the relaxation allows."]}, "run_times": {"this_property": ["r²SCAN single point with independent-particle optics (4 atoms, 864 k-points, 74 bands, k·p interpolation between the k-points): 71 s on 4 vCPUs (AMD EPYC)."]}}